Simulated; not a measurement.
{"formula": "Hf3Al", "space_group": "Pm-3m", "property": "orbital make-up of the electronic states", "method": {"name": "r²SCAN, with Löwdin's projections of the states", "program": "our DFT code", "known_error": "In our tests on 61 crystals, our DFT code and VASP agreed within 0.05 eV on a centre and 1 point on a share nine times in ten, but another choice of orbitals often changes a share by 10 to 60% of itself, and typically moves a centre by 0.1 eV, or by 0.3 for an early metal's d and 0.7 for a metal's p."}, "notes": ["Our DFT code projects the states on free atoms' orbitals, made orthogonal by Löwdin's method, and our own script averages over energy, so counts and shares are approximate.", "A shell's centre is the mean energy of the middle 80% of its filled states, over all its element's atoms, and its marks are the means around their 10% and 90% points. Its count includes its share of the bonds, so a formally empty shell has one too.", "Energies are from the Fermi level, and states are counted down to −17 eV. A shell may have gaps between its marks, so its centre is a mean and needn't be a level. Weight in a distant band can pull a mark far out, and the centre too.", "Densities of states are of both spins, and are converged to about 5%, except beside narrow peaks and in dips. Those at the Fermi level are averaged over about 0.1 eV, so beside a steep edge they take in its tail.", "The rest of the states lies in shells that aren't named, such as most elements' outer s, or in no orbital, as between the atoms. Most metals' empty p shells aren't projected on, so their neighbours' counts and shares take in part of that weight.", "These states are calculated without spin–orbit coupling, which would split Hf 5d."], "caution": "The crystal's structure or ground state is in some doubt; see the notes after the results.", "structure": {"cell": {"a": 4.32}, "sites": [["Hf", "3c", 0, 0.5, 0.5], ["Al", "1a", 0, 0, 0]], "relaxed_in": "r²SCAN", "starting_structure": "a calculated one from the Open Quantum Materials Database"}, "values": {"filled_shells": {"Hf 5d": {"electrons_per_atom": 3.1, "centre_eV": -1.75, "lower_mark_eV": -4.2, "upper_mark_eV": -0.3}, "Al 3p": {"electrons_per_atom": 2.4, "centre_eV": -2.66, "lower_mark_eV": -5.0, "upper_mark_eV": -1.1}}, "states_at_the_fermi_level_per_eV_per_atom": 0.8, "mean_states_per_eV_per_atom_in_ranges_from_the_fermi_level": {"−1.5 to 0 eV": 0.82, "−0.3 to 0 eV": 0.82, "0 to 0.3 eV": 0.56, "0 to 1.5 eV": 0.83}, "shares_at_the_fermi_level_percent": {"Hf 5d": 82, "Al 3p": 7, "the rest": 11}, "states_at_the_fermi_level_per_eV_per_atom_of_its_element": {"Hf 5d": 0.87, "Al 3p": 0.23}}, "ground_state": {"method": "r²SCAN", "program": "our DFT code", "energy_above_hull_meV_per_atom": 16, "magnetic_order": "none"}, "notes_on_the_results": {"notes": ["Within 1.5 eV of the Fermi level the density of states, per eV and atom and averaged over about 0.1 eV, is highest (1.41) at +0.55 eV. It stays above half of that from +0.38 to +1.18 eV. Within 1.5 eV of the Fermi level it is lowest (0.070) at the upper end of that range.", "The remaining notes are on the crystal's structure and ground state.", "Learned potentials relaxed some other structures of this formula and put them higher, and DFT didn't calculate them, so one may still be lower."]}, "run_times": {"this_property": ["Our DFT code, r²SCAN single point with density of states (4 atoms, 8×8×8 k-mesh, 15×15×15 k-mesh for the density of states): 12 s on 4 vCPUs (AMD EPYC)."]}}